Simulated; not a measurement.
{"formula": "Mg14FeAlO16", "space_group": "Pmmm", "property": "lattice thermal conductivity", "of": {"temperature_K": 300}, "method": {"name": "harmonic phonons by finite displacements in r²SCAN+U", "program": "Our DFT code for the forces and phonopy 4.13 for the interpolation, with our own scripts for the force constants and sums", "known_error": "In our tests of r²SCAN, 11 of 136 crystals with a measured structure had an imaginary mode, and in 7 crystals whose lowest mode was at 20i to 73i cm⁻¹, VASP's lay within 9 cm⁻¹ of it."}, "notes": ["Its magnetic state has less symmetry than its space group, as has any distortion that comes with it, which can split modes, and where it makes two kinds of one named point, the softer is listed.", "Wavevectors q are in the reciprocal axes of the conventional cell.", "The remaining notes are on the crystal's structure and ground state.", "In our tests on oxides, the gap in r²SCAN with a U missed measured ones by 0.5 eV on average, and was about as often too wide as too narrow.", "r²SCAN+U can choose the wrong magnetic order, or give one to a crystal that really has none."], "caution": "Some of these results are doubtful; see the notes after them.", "values": {"conductivity_W_per_m_K": null}, "structure": {"cell": {"a": 4.194, "b": 8.402, "c": 8.45}, "sites": [["Mg", "1a", 0, 0, 0], ["Mg", "1c", 0, 0, 0.5], ["Mg", "2o", 0.5, 0.2514, 0], ["Mg", "2p", 0.5, 0.2504, 0.5], ["Mg", "2s", 0.5, 0, 0.2485], ["Mg", "2t", 0.5, 0.5, 0.2441], ["Mg", "4u", 0, 0.2525, 0.2453], ["Fe", "1e", 0, 0.5, 0], ["Al", "1g", 0, 0.5, 0.5], ["O", "1b", 0.5, 0, 0], ["O", "1d", 0.5, 0, 0.5], ["O", "1f", 0.5, 0.5, 0], ["O", "1h", 0.5, 0.5, 0.5], ["O", "2m", 0, 0.2378, 0], ["O", "2n", 0, 0.2631, 0.5], ["O", "2q", 0, 0, 0.2557], ["O", "2r", 0, 0.5, 0.2841], ["O", "4v", 0.5, 0.251, 0.2507]], "relaxed_in": "r²SCAN+U (U = 2.5 eV on Fe)", "starting_structure": "a calculated one from the Materials Project"}, "ground_state": {"method": "r²SCAN+U", "program": "our DFT code", "energy_above_hull_meV_per_atom": 86, "magnetic_order": "antiferromagnetic"}, "notes_on_the_results": {"notes": ["Those differ slightly, which adds to the error of any difference between the runs, and can by itself fail a check.", "No conductivity was calculated, since the Boltzmann equation needs every phonon to be real.", "There are imaginary modes at 4 of the 8 wavevectors that were calculated. The lowest calculated mode is 44i cm⁻¹ at q = (0, 0, 1/2). It has 70% of its kinetic energy on Al and 28% on O, and moves the atoms mostly along a. Al moves furthest. So the crystal would distort at 0 K, unless zero-point motion prevents it. Heat can make such a structure stable, which harmonic phonons can't show.", "Its d or f orbitals are ordered, and how its modes split depends on which of their states the search found.", "The remaining notes are on the crystal's structure and ground state.", "The lowest calculated mixture of competing phases rests on the fitted energy of Fe, with which that metal's compounds are usually off by 0.1 eV for each of its atoms, and seldom by over 0.3. Alloys and other metal-rich compounds of Fe are left out in r²SCAN+U, and one of them might lower the mixture."]}, "run_times": {"this_property": ["Our DFT code, r²SCAN+U single point, 261 runs (spin-polarised): from 2.9 min (64 atoms, 96 k-points) to 86 min (128 atoms, 48 k-points) on 16 vCPUs, summing to 95 h.", "Our DFT code, r²SCAN+U single point, 9 runs (128 atoms, 48 k-points, spin-polarised): 12 to 42 min each on 32 vCPUs (Intel Xeon), summing to 3.5 h.", "Our DFT code, r²SCAN+U single point (64 atoms, 96 k-points, spin-polarised): 13 min on 16 vCPUs (Intel Xeon).", "Our DFT code, r²SCAN+U single point, 5 runs (128 atoms, 48 k-points, spin-polarised): 16 to 34 min each on 32 vCPUs (Intel Xeon), summing to 1.7 h.", "Our DFT code, PBEsol+U single point, 4 runs (64 atoms, spin-polarised): from 22 s (18 k-points) to 2.3 min (192 k-points) on 16 vCPUs (Intel Xeon), summing to 5.2 min.", "Our DFT code, PBEsol+U search for the lowest filling of the orbitals (64 atoms, 6 k-points, spin-polarised, light settings): 74 s on 16 vCPUs (Intel Xeon).", "Our DFT code, PBEsol+U relaxation (64 atoms, 36 k-points, spin-polarised, 6 steps): 48 s on 16 vCPUs (AMD EPYC).", "Our DFT code, PBEsol+U single point with band energies, 2 runs (64 atoms, 90 k-points, spin-polarised): 66 s (bands at 8 k-points) and 2.2 min (bands at 64 k-points) on 16 vCPUs (Intel Xeon).", "Our DFT code, PBEsol+U DFPT permittivity and Born charges with their ground state (64 atoms, 90 k-points, further k-points of its own for the field's response, spin-polarised): 6.1 min on 16 vCPUs (AMD EPYC).", "phonopy, phonon spectrum and thermal properties from given force constants (32 atoms): 41 s on 4 vCPUs (Intel Xeon).", "phonopy, phonon density of states from given force constants (32 atoms): 12 s on 4 vCPUs (Intel Xeon).", "Together these used 1702 vCPU-hours."]}}